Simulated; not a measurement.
{"formula": "Na5CoO2Se", "space_group": "P4/mmm", "property": "Bader charges", "method": {"name": "r²SCAN, with Bader's analysis of the density", "program": "our DFT code", "known_error": "In our tests on over 100 crystals, our DFT code's and VASP's mean charges of an element differed by 0.01 e in the median, and by about 0.3 e at most, in perchlorates, where our DFT code's match a calculation with all the electrons."}, "notes": ["A Bader charge is not an oxidation state: in a salt it's usually smaller, and in an alloy it also counts how the atoms share the space.", "Our own script averages the atoms' charges, and gives any maximum of the density on a bond between two like atoms of a non-metal or metalloid to those atoms.", "The remaining notes are on the crystal's structure and ground state.", "r²SCAN can choose the wrong magnetic order, or give one to a crystal that really has none."], "caution": "The crystal's structure or ground state is in some doubt; see the notes after the results.", "values": {"mean_charges_e": {"Na": 0.84, "Co": 0.26, "O": -1.4, "Se": -1.65}, "mean_basin_volumes_Å3": {"Na": 9.9, "Co": 35.6, "O": 18.3, "Se": 49.8}}, "structure": {"cell": {"a": 4.622, "c": 8.03}, "sites": [["Na", "1a", 0, 0, 0], ["Na", "4i", 0, 0.5, 0.2545], ["Co", "1b", 0, 0, 0.5], ["O", "2g", 0, 0, 0.2833], ["Se", "1c", 0.5, 0.5, 0]], "relaxed_in": "r²SCAN", "starting_structure": "a calculated one from the Open Quantum Materials Database"}, "ground_state": {"method": "r²SCAN", "program": "our DFT code", "energy_above_hull_meV_per_atom": 0, "magnetic_order": "antiferromagnetic"}, "notes_on_the_results": {"notes": ["The remaining notes are on the crystal's structure and ground state.", "Without a U, the gap in r²SCAN of a compound with moments on an open d shell can be several times too narrow."]}, "run_times": {"this_property": ["Our DFT code, r²SCAN single point with Bader charges (18 atoms, 128 k-points, spin-polarised): 21 s on 16 vCPUs (Intel Xeon)."]}}